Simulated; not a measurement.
{"material": "amorphous Si₅₇Ca₄₃ oxynitride with 31% N", "family": "silicate glasses and oxynitrides", "design": {"base": "Si", "second": "Ca", "second_percent": 43, "third": null, "third_percent": 0, "fourth": null, "fourth_percent": 0, "nitrogen": 31}, "nominal_atomic_percent": {"Ca": 18.23, "N": 17.86, "O": 39.75, "Si": 24.16}, "method": "One cell of this glass, which learned potentials quenched from the melt and DFT then relaxed. One cell's values scatter about the glass's. Springs kept the hot anions from pairing. So fast a quench leaves more disorder than a real glass has, and the composition may really crystallise or unmix. VASP then calculated the cells in r²SCAN+rVV10 at one k-point, without spin. A cell counts as relaxed if no force is over 0.15 eV/Å. A learned potential proposes how the ions follow a strain or a field, and directions in which it slides are pinned. That can leave one cell's modulus a fifth too high. The moduli are Voigt's averages, an upper bound. Neighbours are counted within 1.32 times the cation's usual distance to its three nearest anions, and their means are over the cations. The mean bond length averages each kind of bond's median. The formation energy is from the elements' crystals and molecules, whose runs had their own cutoff and k-meshes, with no correction. The electrons' responses are plain r²SCAN's. The spectrum is of independent electrons on a finer mesh, with the empty bands raised by HSE06's shift. Tauc's line is fitted where α is 30,000 to 200,000 per cm, and no gap is given where it ends well below the cells' lowest transitions. The index is at 633 nm, from ε∞ in a finite field, with that spectrum's dispersion.", "check_against_measurements": {"summary": "Against measurements on dense films and bulk glasses of oxides and oxynitrides, this method's mean error, and its root-mean-square error in a change, were: density 1% low and 5% (45 cases); Young's modulus 18% low and 21% (29 cases); index 1% high and 3% (34 cases); dielectric constant κ 3% low and 37% (76 cases); Tauc gap 13% low and 23% (31 cases, and 1 with no value). Over amorphous materials of all sorts, they were 1% high and 2% for 50 bond lengths, and 1% high and 13% for 53 coordination numbers. No formation energy or thermal conductivity was compared.", "properties": {"density": {"bar": "met", "least_change_taken_as_resolved": "12%"}, "Young's modulus": {"bar": "missed, with an error in a change of 21% (23% among films), against a bar of 11% and 64% for predicting no change", "least_change_taken_as_resolved": "26%"}, "refractive index": {"bar": "missed, with an error in a change of 4.1% among films, against a bar of 3.5% and 19% for predicting no change", "least_change_taken_as_resolved": "7%"}, "dielectric constant κ": {"bar": "missed, with an error in a change of 37% (45% among films), against a bar of 15% and 90% for predicting no change", "least_change_taken_as_resolved": "57%"}, "Tauc gap": {"bar": "missed, with an error in a change of 23%, against a bar of 9% and 39% for predicting no change", "least_change_taken_as_resolved": "26%"}, "mean bond length": {"bar": "missed, with an error in a change of 2.7% among films, against a bar of 2% and 22% for predicting no change", "least_change_taken_as_resolved": "4%"}, "mean coordination number": {"bar": "missed, with an error in a change of 13% (15% among films), against a bar of 10% and 69% for predicting no change", "least_change_taken_as_resolved": "17%"}}}, "atoms_in_the_cell": {"Ca": 19, "N": 18, "O": 40, "Si": 24}, "density_g_per_cm3": 2.823, "youngs_modulus_gpa": 89.783, "mean_coordination": 4.884, "mean_bond_length_angstrom": 2.092, "formation_energy_ev_per_atom": -2.542, "bulk_modulus_gpa": 74.641, "shear_modulus_gpa": 34.545, "failures": [], "structure_from_the_learned_potential": {"cubic_cell_side_angstrom": 11.142, "positions_angstrom": {"Ca": [[8.061, 2.02, 6.134], [2.813, 4.491, 9.881], [0.187, 3.741, 1.546], [3.974, 0.053, 10.603], [0.328, 8.963, 2.352], [4.988, 6.228, 5.78], [2.919, 3.225, 4.245], [1.272, 10.546, 7.905], [10.49, 9.659, 10.353], [2.17, 6.077, 2.829], [5.112, 5.233, 1.603], [10.603, 7.211, 5.443], [3.532, 7.586, 10.709], [6.489, 1.685, 2.272], [0.67, 0.745, 4.566], [3.939, 0.563, 5.916], [7.747, 7.321, 7.31], [6.146, 9.672, 4.842], [9.682, 4.157, 8.585]], "N": [[6.329, 8.358, 2.655], [8.664, 6.812, 3.699], [4.115, 2.744, 10.775], [3.672, 9.68, 3.268], [7.434, 10.668, 6.893], [7.831, 5.207, 9.819], [1.635, 7.092, 6.689], [3.888, 0.997, 1.588], [2.978, 8.904, 8.527], [4.07, 8.731, 5.801], [10.094, 10.98, 8.068], [8.221, 6.152, 0.931], [2.075, 1.84, 8.583], [6.618, 3.63, 0.786], [8.817, 7.979, 9.46], [10.891, 6.494, 1.982], [3.154, 3.833, 2.138], [10.461, 6.203, 10.227]], "O": [[0.965, 2.539, 6.121], [6.341, 1.266, 10.853], [3.563, 2.6, 6.396], [8.06, 10.071, 3.553], [3.899, 7.206, 1.933], [3.028, 5.332, 5.087], [5.019, 5.736, 10.159], [5.794, 8.572, 7.877], [8.89, 0.374, 10.382], [6.661, 10.248, 9.632], [6.725, 7.582, 5.309], [8.235, 1.521, 3.713], [1.645, 5.552, 0.522], [1.6, 8.142, 4.051], [2.742, 1.021, 4.003], [1.209, 11.099, 10.243], [9.065, 8.544, 1.62], [5.964, 5.744, 3.666], [9.566, 0.178, 5.442], [1.629, 2.376, 0.232], [10.452, 10.994, 3.011], [2.19, 6.507, 9.317], [8.548, 2.168, 8.332], [9.445, 8.828, 6.421], [0.891, 8.213, 0.304], [6.046, 3.456, 9.163], [1.937, 10.283, 5.634], [0.341, 8.323, 8.631], [9.641, 3.536, 6.072], [7.359, 10.509, 1.098], [9.388, 3.65, 0.533], [5.266, 0.588, 3.973], [0.521, 5.069, 5.354], [6.162, 5.66, 7.654], [0.113, 2.992, 3.794], [4.812, 10.705, 7.755], [9.911, 6.289, 7.534], [10.763, 2.053, 9.649], [4.575, 9.355, 0.654], [2.048, 4.438, 7.476]], "Si": [[9.14, 10.344, 6.804], [6.372, 10.139, 8.045], [6.188, 5.114, 9.172], [3.862, 0.279, 3.083], [0.433, 6.62, 0.376], [8.03, 4.458, 0.358], [4.606, 8.663, 2.116], [2.736, 9.095, 4.765], [6.993, 6.981, 3.814], [9.245, 6.817, 2.148], [5.753, 2.857, 10.661], [9.545, 1.127, 9.0], [3.268, 2.535, 1.079], [7.356, 0.026, 10.748], [11.015, 3.554, 5.283], [1.869, 7.619, 8.239], [8.69, 6.583, 10.458], [4.223, 9.054, 7.442], [2.211, 2.797, 7.242], [1.881, 5.555, 6.217], [9.098, 0.179, 3.823], [7.693, 9.278, 2.153], [10.251, 7.223, 8.809], [1.178, 1.558, 9.989]]}}, "structure_relaxed_by_dft": {"cubic_cell_side_angstrom": 11.104, "positions_angstrom": {"Ca": [[7.988, 2.005, 6.095], [2.808, 4.471, 9.854], [0.16, 3.717, 1.544], [3.926, 0.044, 10.554], [0.382, 8.96, 2.332], [4.941, 6.235, 5.765], [2.839, 3.205, 4.236], [1.27, 10.517, 7.889], [10.452, 9.627, 10.319], [2.153, 6.044, 2.83], [5.089, 5.209, 1.601], [10.577, 7.191, 5.386], [3.49, 7.55, 10.696], [6.449, 1.67, 2.256], [0.662, 0.725, 4.582], [3.944, 0.577, 5.917], [7.728, 7.283, 7.262], [6.128, 9.641, 4.83], [9.651, 4.135, 8.549]], "N": [[6.307, 8.324, 2.646], [8.64, 6.788, 3.678], [4.092, 2.727, 10.743], [3.657, 9.637, 3.27], [7.412, 10.632, 6.857], [7.796, 5.202, 9.758], [1.649, 7.084, 6.655], [3.85, 0.974, 1.579], [2.975, 8.879, 8.522], [4.072, 8.696, 5.793], [10.055, 10.928, 8.06], [8.196, 6.139, 0.913], [2.096, 1.816, 8.563], [6.596, 3.619, 0.768], [8.788, 7.964, 9.403], [10.867, 6.475, 1.962], [3.148, 3.821, 2.142], [10.433, 6.192, 10.175]], "O": [[0.962, 2.525, 6.114], [6.306, 1.258, 10.802], [3.56, 2.611, 6.368], [8.051, 10.02, 3.559], [3.878, 7.176, 1.945], [3.015, 5.303, 5.069], [4.989, 5.713, 10.135], [5.791, 8.531, 7.864], [8.871, 0.399, 10.376], [6.674, 10.19, 9.613], [6.696, 7.558, 5.292], [8.196, 1.52, 3.674], [1.668, 5.528, 0.518], [1.593, 8.103, 4.042], [2.725, 1.008, 4.012], [1.198, 11.063, 10.227], [9.044, 8.526, 1.599], [5.94, 5.709, 3.66], [9.536, 0.195, 5.421], [1.614, 2.379, 0.238], [10.43, 10.956, 2.993], [2.167, 6.477, 9.281], [8.498, 2.161, 8.297], [9.427, 8.796, 6.38], [0.931, 8.183, 0.289], [6.006, 3.449, 9.116], [1.935, 10.241, 5.643], [0.347, 8.313, 8.587], [9.587, 3.499, 6.05], [7.325, 10.497, 1.122], [9.368, 3.648, 0.464], [5.255, 0.588, 3.957], [0.514, 5.046, 5.346], [6.112, 5.66, 7.615], [0.137, 2.973, 3.783], [4.808, 10.671, 7.753], [9.884, 6.263, 7.486], [10.732, 2.064, 9.59], [4.55, 9.323, 0.654], [2.021, 4.424, 7.471]], "Si": [[9.117, 10.311, 6.778], [6.372, 10.099, 8.028], [6.154, 5.105, 9.13], [3.839, 0.271, 3.078], [0.448, 6.594, 0.359], [7.997, 4.45, 0.331], [4.589, 8.633, 2.121], [2.731, 9.053, 4.768], [6.972, 6.947, 3.802], [9.223, 6.801, 2.129], [5.726, 2.845, 10.614], [9.505, 1.128, 8.968], [3.251, 2.52, 1.084], [7.336, 0.032, 10.724], [10.968, 3.53, 5.273], [1.87, 7.601, 8.209], [8.66, 6.575, 10.404], [4.22, 9.017, 7.436], [2.211, 2.785, 7.23], [1.875, 5.536, 6.207], [9.07, 0.184, 3.8], [7.667, 9.246, 2.153], [10.223, 7.209, 8.758], [1.175, 1.561, 9.956]]}}, "run_times": ["melt and quench on the learned potential PET-MAD-S 1.6 (with VASP's single points, to correct its pressure), 4 runs (99 to 102 atoms): 4,793 to 5,213 s each on 4 vCPUs (AMD EPYC).", "r²SCAN+rVV10 relaxation in VASP, 6 runs (99 to 102 atoms): 260 to 589 s each on 16 vCPUs (AMD EPYC, Intel Xeon).", "r²SCAN response to a field in VASP, 4 runs (99 to 102 atoms): 984 to 2,523 s each on 16 vCPUs (AMD EPYC).", "r²SCAN+rVV10 force constants in VASP, 4 runs (99 to 102 atoms): 506 to 829 s each on 16 vCPUs (AMD EPYC, Intel Xeon).", "r²SCAN+rVV10 elastic constants in VASP, 6 runs (99 to 102 atoms): 674 to 852 s each on 16 vCPUs (AMD EPYC, Intel Xeon).", "HSE06 levels in VASP, 4 runs (99 to 102 atoms): 116 to 214 s each on 16 vCPUs (AMD EPYC, Intel Xeon).", "r²SCAN optical spectrum in VASP, 4 runs (99 to 102 atoms): 416 to 697 s each on 16 vCPUs (AMD EPYC, Intel Xeon).", "melt and quench on the learned potential PET-MAD-S 1.6, 2 runs (101 atoms): 4,122 to 4,444 s each on 4 vCPUs (AMD EPYC, Intel Xeon)."]}